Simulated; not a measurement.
{"title": "Dissociative adsorption, on bare monoclinic HfO₂(-111): N₂H₄ dissociates at a bond to H", "sort": "dissociative adsorption", "process": "Steps of this sort occur in chemical vapour and atomic layer deposition. These molecules and this surface are one of many combinations that were calculated for comparison, and need not be a working process.", "equation": "N₂H₄ → NHNH₂* + H*", "notation": "A star marks what is bound to the surface.", "surface": "bare monoclinic HfO₂(-111)", "molecules": ["N₂H₄, hydrazine"], "series": [{"series": "on several surfaces: N₂H₄ dissociates at a bond to H", "what_changes": "the surface", "here": "bare monoclinic HfO₂(-111)"}, {"series": "on bare monoclinic HfO₂(-111): HY dissociates at a bond to H", "what_changes": "the molecule HY", "here": "N₂H₄"}], "method": {"slab": "The slab was cut from the bulk crystal, with 3 trilayers, of which the lowest is held. Its back is bare and relaxed. The cell has r²SCAN+rVV10's own lattice constants. For this record DFT relaxed all but the 36 held atoms of the slab's 108 (Hf₃₆O₇₂), in a periodic cell of 11.87 by 12.09 Å at 114° (1.31 nm²) that is 25 Å high. Any DFT that went into making the slab beforehand, as for its lattice constants, was done in our DFT code, another plane-wave PAW code.", "dft": "Plane-wave PAW DFT in VASP 6.6.1, with a cutoff of 500 eV, the Γ point alone, Gaussian smearing of 0.01 eV and a dipole correction. Each gas is one molecule in a box, at the same cutoff. The PAW datasets are VASP's H_GW, Hf_sv_GW, N_GW_new and O_GW_new, whose projectors are applied in real space on slabs. Structures were converged on r²SCAN+rVV10's own forces, to 0.03 eV/Å unless a doubt says otherwise, by our optimiser, in which a learned potential only chooses the next point. Each energy is then a single point from a fresh start, with its total moment held at a whole number. Where a closed shell on a slab had orbitals that polarise easily, or a narrow gap, a start with opposed moments was tried too, and a triplet if that won, if the gap was narrow or, in r²SCAN+rVV10, if one atom had filled and empty levels close together. A molecule with a small gap was tried at other total moments. Other methods began from r²SCAN+rVV10's moments, and on a slab kept an open shell's total. The lowest state is given, and that search can miss a lower one. The values in HSE06-D3(BJ), rev-vdW-DF2 and RPBE are such single points on r²SCAN+rVV10's structures, and not those methods' own minima or saddles. RPBE has no dispersion term, so can put a state that dispersion binds, as it does a large adsorbed molecule, far too high. Short launches in RPBE start each run, seed its spins, and print the charges of r²SCAN+rVV10's orbitals, which they then hold still. Their energies and forces, of which VASP can warn, aren't used.", "search": "Paths were searched with the potential PET-MAD (PET-MAD-S 1.6, learned from r²SCAN without spin), with D3(BJ) added. From 8 choices of reacting atoms it relaxed 220 poses with the bonds half made, tried to climb from 32 of them to saddles, and drove the bonds from 20 other starts, and found 47 paths, repeats included. The choices were of these sorts: with the molecule's H brought to an O atom bonded to two Hf, and its N to a Hf atom bonded to six O, across the bond between those; with the molecule's H brought to an O atom bonded to two Hf, and its N to a Hf atom bonded to six O; with the molecule's H brought to an O atom bonded to three Hf, and its N to a Hf atom bonded to six O, across the bond between those; with the molecule's H brought to an O atom bonded to three Hf, and its N to a Hf atom bonded to six O; with the molecule's H brought to an O atom bonded to four Hf, and its N to a Hf atom bonded to six O; with the molecule's H brought to an O atom bonded to four Hf, and its N to a Hf atom bonded to six O, across the bond between those. A second learned potential made 161 further searches for saddles and relaxed 200 poses of the adsorbed gas. 3 of the lowest paths were then tried in DFT. The record gives one that runs downhill from the gas if there is one, and otherwise the lowest, preferring those without side reactions. Each saddle has a negative curvature in DFT, and was followed down on both sides. A lower path, or another reaction altogether, may exist. Any barrier between the gas and the path's start wasn't searched for in DFT.", "zero_point_terms": "They are harmonic, from the vibrations of 15 atoms at and around the reacting bonds, with all the others held. Each is for r²SCAN+rVV10's own states, and needn't suit a method whose value is between others. DFT's are from central differences of 0.03 Å, which soften the turning of an X–H, so that a free H₂'s or HF's reads up to about 200i cm⁻¹. "}, "known_errors": ["This sort of step missed our check against measurements. Against 2 measured activation energies of water's and methanol's sticking on Si(001), with zero-point terms added, r²SCAN+rVV10 was off by 0.45 eV on average (123% of their mean size), and too low in each. On the same structures the error was 0.27 eV (74%) in HSE06-D3(BJ), 0.33 eV (92%) in rev-vdW-DF2, 0.15 eV (40%) in RPBE. An apparent activation energy of sticking is only a rough measure of the saddle's energy from the gas. No precursor was checked. These checks, and any counts of repeated searches, are from calculations in our DFT code, another code. On our DFT code's structures for 81 cases, VASP's barriers and energies differed from that code's by a mean 0.016 eV in r²SCAN+rVV10 (1.4% of their mean size), by 0.009 eV or less in HSE06-D3(BJ) and RPBE (under 1%), and by 0.031 eV in rev-vdW-DF2 (3%). In the 38 quickest of 64 cases that were repeated whole, r²SCAN+rVV10's values differed by a median 0.013 eV (1%). But three of those searches ended with another path or site, and had values up to fourfold, or 1.5 eV, apart.", "In 97 random steps of this kind, searched with one potential, a second search with twice the tries found a path more than 0.1 eV lower, or one with no barrier, in 16, where barriers averaged 0.9 eV. Three slower ones hadn't ended, and neither search can find a mechanism that wasn't among its routes.", "In our DFT code, a finer k-mesh moved barriers and reaction energies by under 0.01 eV on average (under 1%), and by 0.17 eV at most.", "Energies are electronic ones, extrapolated to no smearing, with no zero-point, thermal or entropy terms and no spin–orbit coupling. They hold for this slab and coverage, and the slab's size wasn't varied for this case."], "doubts": ["Some of these results are doubtful; see the notes after them."], "reacting_bonds": {"site_and_mechanism": "with the molecule's H brought to an O atom bonded to three Hf, and its N to a Hf atom bonded to six O, across the bond between those", "bonds_to_form": ["H111–O104", "N109–Hf98"], "bonds_to_break": ["H111–N109"], "bonds_free_to_break_or_stay": ["O104–Hf98"]}, "outcome": "One saddle was found on the path.", "values": [{"quantity": "barrier", "definition": "The energy of the saddle less that of the adsorbed complex. The path itself starts 0.41 eV above the latter, and no barrier between those two was calculated.", "eV": {"r²SCAN+rVV10": 0.86, "HSE06-D3(BJ)": 0.77, "rev-vdW-DF2": 0.88, "RPBE": 0.8}, "agreement": "The slab's 3 methods with dispersion span 0.11 eV, or 13% of r²SCAN+rVV10's value.", "zero_point_term_to_add_eV": {"r²SCAN+rVV10": -0.14}}, {"quantity": "saddle's energy from the gas", "definition": "The energy of the saddle less that of the reactants apart. It's negative where the saddle lies below the gas's level.", "eV": {"r²SCAN+rVV10": -1.26, "HSE06-D3(BJ)": -1.21, "rev-vdW-DF2": -1.06, "RPBE": -0.15}, "agreement": "The slab's 3 methods with dispersion agree on the sign, and span 0.20 eV, or 16% of r²SCAN+rVV10's value. RPBE, without dispersion, has the same sign as r²SCAN+rVV10.", "zero_point_term_to_add_eV": {"r²SCAN+rVV10": -0.02}}, {"quantity": "reverse barrier", "definition": "The energy of the saddle less that of the path's end.", "eV": {"r²SCAN+rVV10": 0.0, "HSE06-D3(BJ)": 0.01, "rev-vdW-DF2": 0.0, "RPBE": 0.0}, "agreement": "The slab's 3 methods with dispersion span 0.01 eV.", "zero_point_term_to_add_eV": {"r²SCAN+rVV10": -0.04}}, {"quantity": "adsorption energy", "definition": "The energy of the adsorbed complex less that of the reactants apart. It's negative where the gas binds, before it reacts. Only places near the reacting sites were searched.", "eV": {"r²SCAN+rVV10": -2.12, "HSE06-D3(BJ)": -1.98, "rev-vdW-DF2": -1.94, "RPBE": -0.95}, "agreement": "The slab's 3 methods with dispersion agree on the sign, and span 0.18 eV, or 8% of r²SCAN+rVV10's value. RPBE, without dispersion, has the same sign as r²SCAN+rVV10.", "zero_point_term_to_add_eV": {"r²SCAN+rVV10": 0.12}}, {"quantity": "reaction energy", "definition": "The energy of the path's end less that of the reactants apart. It's negative where the step releases energy. The product is the minimum in which this path ends, and may not be the lowest.", "eV": {"r²SCAN+rVV10": -1.27, "HSE06-D3(BJ)": -1.22, "rev-vdW-DF2": -1.06, "RPBE": -0.15}, "agreement": "The slab's 3 methods with dispersion agree on the sign, and span 0.21 eV, or 17% of r²SCAN+rVV10's value. RPBE, without dispersion, has the same sign as r²SCAN+rVV10.", "zero_point_term_to_add_eV": {"r²SCAN+rVV10": 0.01}}, {"quantity": "reaction energy to the lowest product found", "definition": "The same equation's energy, to the lowest product of a separate search over sites and conformers, which a learned potential proposed and DFT relaxed. No path to that product was calculated. This case's series take this value. Its route or site, before it relaxed: with the molecule's H brought to an O atom bonded to two Hf, and its N to a Hf atom bonded to six O, across the bond between those. In it Hf97 is bonded to O73, O76, O94, O100, O107, O103 and N109; O107 is bonded to H111, Hf97 and Hf83; N109 is bonded to H112, N110, Hf97 and Hf90; H111 is bonded to O107.", "eV": {"r²SCAN+rVV10": -1.95, "HSE06-D3(BJ)": -1.81, "rev-vdW-DF2": -1.72, "RPBE": -0.7}, "agreement": "The slab's 3 methods with dispersion agree on the sign, and span 0.23 eV, or 12% of r²SCAN+rVV10's value. RPBE, without dispersion, has the same sign as r²SCAN+rVV10."}], "rate_constants": {"about": "log₁₀ of rates in s⁻¹ over one saddle at one site, by harmonic transition-state theory. Each takes its method's energies, and r²SCAN+rVV10's quantum vibrations of the atoms that the zero-point terms cover, with those under 50 cm⁻¹ raised to that. The spread is that of the methods with dispersion. It isn't the whole error, since tunnelling, other paths, anharmonic motion and the other atoms' entropy are left out. None is given where a barrier is too low for the theory, or from a molecule that the method binds by under 3kT. They haven't been checked against measurements, and aren't rates of growth or etching.", "tables": [{"of": "From the adsorbed complex over the saddle. The molecule can desorb instead, so this doesn't rank gases by how readily they react.", "rates": [{"celsius": 100, "log10_per_second": {"r²SCAN+rVV10": 3.0, "HSE06-D3(BJ)": 4.2, "rev-vdW-DF2": 2.7, "RPBE": 3.7}, "spread_in_decades": 1.5}, {"celsius": 200, "log10_per_second": {"r²SCAN+rVV10": 5.1, "HSE06-D3(BJ)": 6.0, "rev-vdW-DF2": 4.9, "RPBE": 5.7}, "spread_in_decades": 1.1}, {"celsius": 300, "log10_per_second": {"r²SCAN+rVV10": 6.5, "HSE06-D3(BJ)": 7.2, "rev-vdW-DF2": 6.3, "RPBE": 7.0}, "spread_in_decades": 0.9}, {"celsius": 400, "log10_per_second": {"r²SCAN+rVV10": 7.5, "HSE06-D3(BJ)": 8.1, "rev-vdW-DF2": 7.3, "RPBE": 7.9}, "spread_in_decades": 0.8}]}]}, "notes": ["HSE06-D3(BJ)'s exact exchange is on VASP's coarser grid (PRECFOCK = Fast). "], "states": {"about": "All of these are r²SCAN+rVV10's, unless a key names another method. An atom's number is its place in the cell, and a bonded neighbour is any atom within about 1.3 times the sum of the covalent radii, which at a saddle can be a mere contact. Energies count from the surface before the step, with any arriving gas far away. An imaginary wavenumber is from DFT's curvature along a direction that the optimiser's model gave, so its size is roughly a lower limit. Stiff vibrations are the harmonic ones above 1300 cm⁻¹, of the atoms around the reacting bonds alone. A slab's gap and edges are those of the whole thin slab at its k-points, surface states and underside included, so they aren't the material's own. Where a molecule has no bound empty level, its LUMO is a state of its box. The dipole is the whole cell's, and is positive where its positive end is on top. Bader's charges are from VASP's smooth valence density, in basins that critic2 found, and in tests lay up to 0.23 e from those of our DFT code (about 6% of Si's, and 10% of H's). ", "in_order": [{"state": "the surface before the step", "is": "a minimum", "lengths_Å": {"O104–Hf98": 2.25}, "bonded_neighbours_Å": {"Hf98": "O108 1.97, O74 1.99, O95 2.11, O77 2.24, O104 2.25, O101 2.25", "O104": "Hf92 2.07, Hf83 2.11, Hf98 2.25"}, "bader_charges_e": {"Hf98": 2.62, "O104": -1.32}, "gap_eV": {"r²SCAN+rVV10": 4.52, "HSE06-D3(BJ)": 5.62}, "band_edges_from_the_vacuum_eV": {"r²SCAN+rVV10": {"highest_filled": -6.86, "lowest_empty": -2.34}, "HSE06-D3(BJ)": {"highest_filled": -7.55, "lowest_empty": -1.94}}, "dipole_e_Å": -0.01}, {"state": "the arriving gas", "is": "a molecule of N₂H₄", "lengths_Å": {"H111–N109": 1.02}, "stiff_vibrations_per_cm": [1328, 1666, 1680, 3418, 3430, 3524, 3530], "bonded_neighbours_Å": {"N109": "H112 1.01, H111 1.02, N110 1.43", "H111": "N109 1.02"}, "bader_charges_e": {"N109": -0.81, "H111": 0.4}, "homo_lumo_gap_eV": {"r²SCAN+rVV10": 5.76, "HSE06-D3(BJ)": 6.31}}, {"state": "the adsorbed complex", "is": "a minimum off the path, the lowest that was found with the gas whole, which may lie at another site", "energy_eV": -2.12, "lengths_Å": {"H111–N109": 1.02, "N109–Hf92": 2.44, "N110–Hf90": 2.48}, "stiff_vibrations_per_cm": [1420, 1619, 1667, 3017, 3385, 3448, 3472], "bonded_neighbours_Å": {"Hf90": "O95 2.05, O76 2.11, O81 2.12, O100 2.14, O85 2.15, O69 2.15, N110 2.48", "Hf92": "O71 2.05, O104 2.10, O85 2.10, O95 2.13, O80 2.21, O102 2.27, N109 2.44", "N109": "H111 1.02, H112 1.04, N110 1.46, Hf92 2.44", "N110": "H114 1.02, H113 1.02, N109 1.46, Hf90 2.48", "H111": "N109 1.02"}, "bader_charges_e": {"Hf90": 2.63, "Hf92": 2.64, "N109": -0.91, "N110": -0.89, "H111": 0.44, "sum over the atoms from the gas": 0.1}, "gap_eV": {"r²SCAN+rVV10": 4.49, "HSE06-D3(BJ)": 5.5}, "dipole_e_Å": 0.68, "other_bonds_since_the_reactants": "Hf90–N110 and Hf92–N109 formed"}, {"state": "the path's start", "is": "a minimum", "energy_eV": -1.71, "lengths_Å": {"H111–O104": 2.03, "N109–Hf98": 2.55, "H111–N109": 1.02, "O104–Hf98": 2.33}, "other_bonds_since_the_reactants": "Hf88–N110 formed"}, {"state": "the saddle", "is": "a saddle", "energy_eV": -1.26, "lengths_Å": {"H111–O104": 1.1, "N109–Hf98": 2.27, "H111–N109": 1.42, "O104–Hf98": 2.98}, "angles_deg": {"N109–H111–O104": 162, "Hf98–O104–H111": 57, "H111–N109–Hf98": 84, "O104–Hf98–N109": 55}, "stiff_vibrations_per_cm": [1370, 1417, 1597, 1644, 3359, 3440, 3468], "bonded_neighbours_Å": {"Hf98": "O108 1.93, O74 2.03, O95 2.13, O101 2.17, O77 2.30, N109 2.27", "O104": "H111 1.10, Hf92 2.05, Hf83 2.15", "N109": "H112 1.02, N110 1.46, Hf98 2.27", "H111": "O104 1.10"}, "bader_charges_e": {"Hf98": 2.61, "O104": -1.33, "N109": -0.95, "H111": 0.61, "sum over the atoms from the gas": 0.06}, "gap_eV": {"r²SCAN+rVV10": 4.4, "HSE06-D3(BJ)": 5.52}, "dipole_e_Å": 0.45, "other_bonds_since_the_reactants": "Hf88–N110 formed"}, {"state": "the path's end", "is": "a minimum", "energy_eV": -1.27, "lengths_Å": {"H111–O104": 1.06, "N109–Hf98": 2.25, "H111–N109": 1.52, "O104–Hf98": 3.02}, "stiff_vibrations_per_cm": [1333, 1411, 1614, 2089, 3356, 3433, 3467], "bonded_neighbours_Å": {"Hf98": "O108 1.93, O74 2.04, O95 2.14, O101 2.17, O77 2.31, N109 2.25", "O104": "H111 1.06, Hf92 2.06, Hf83 2.16", "N109": "H112 1.02, N110 1.46, Hf98 2.25", "H111": "O104 1.06"}, "bader_charges_e": {"Hf98": 2.61, "O104": -1.34, "N109": -0.96, "H111": 0.63, "sum over the atoms from the gas": 0.06}, "gap_eV": {"r²SCAN+rVV10": 4.26, "HSE06-D3(BJ)": 5.37}, "dipole_e_Å": 0.43, "other_bonds_since_the_reactants": "Hf88–N110 formed"}]}, "structures": {"about": "Positions in Å of the reacting groups and the atoms that hold them, with the vacuum along +z. The slab is periodic in its plane, so two bonded atoms may be printed a cell apart. The minima and saddles are r²SCAN+rVV10's.", "the path's start": "O74 6.01 6.39 12.31; O77 3.23 7.26 12.68; Hf83 2.07 9.15 13.28; Hf88 2.03 5.69 13.39; Hf92 5.13 10.61 13.59; O95 6.35 8.84 13.85; Hf98 5.07 7.15 13.94; O101 4.00 5.16 14.08; O104 3.92 9.13 14.32; O108 6.62 6.29 14.81; N109 3.51 7.08 15.96; N110 2.35 6.23 15.75; H111 3.21 8.05 15.88; H112 3.89 6.93 16.89; H113 1.57 6.56 16.31; H114 2.61 5.30 16.07", "the saddle": "O74 6.03 6.25 12.30; O77 3.28 7.35 12.76; Hf83 2.01 9.19 13.29; Hf88 2.06 5.74 13.43; Hf92 5.11 10.65 13.60; O95 6.21 8.82 13.87; Hf98 5.18 6.96 14.00; O101 4.02 5.12 14.09; O104 3.71 9.49 14.57; O108 6.77 6.21 14.80; N109 3.78 7.30 15.76; N110 2.49 6.63 15.63; H111 3.72 8.63 15.26; H112 4.07 7.27 16.73; H113 1.76 7.24 16.00; H114 2.50 5.79 16.21", "the path's end": "O74 6.03 6.24 12.30; O77 3.28 7.36 12.77; Hf83 2.00 9.19 13.30; Hf88 2.06 5.74 13.43; Hf92 5.11 10.66 13.60; O95 6.20 8.82 13.88; Hf98 5.17 6.95 14.01; O101 4.03 5.11 14.08; O104 3.70 9.52 14.59; O108 6.78 6.21 14.80; N109 3.80 7.27 15.76; N110 2.50 6.61 15.63; H111 3.74 8.70 15.25; H112 4.09 7.23 16.73; H113 1.77 7.22 16.00; H114 2.51 5.77 16.20"}, "notes_on_the_results": {"doubts": ["The path's start lies 0.41 eV above the adsorbed complex. No path up to it was converged, so a higher saddle may lie there. Or a much easier way may start from that complex."]}, "run_times": ["search for the step's paths with the learned potential PET-MAD and D3(BJ) (114 atoms): 5,067 s on 16 vCPUs (AMD EPYC).", "first guesses at the step's saddles with the learned potential PET-MAD and D3(BJ) (114 atoms): 444 s on 16 vCPUs (AMD EPYC).", "searches for saddles and their ends with a learned potential, and not DFT, 3 runs (114 atoms): 11 to 249 s each on one shared H100.", "turning groups about their bonds, with no energies: 2 s on 4 vCPUs (AMD EPYC).", "relaxations with a learned potential, and not DFT, 2 runs (114 atoms): 39 to 44 s each on one shared H100.", "checks of the proposed structures with the learned potential PET-MAD and D3(BJ), 2 runs (114 atoms): 30 to 270 s each on 8 vCPUs (AMD EPYC, Intel Xeon).", "r²SCAN+rVV10 relaxation in VASP, with the learned potential PET-MAD choosing the steps, 8 runs (108 to 114 atoms): 373 to 999 s each on 32 vCPUs (AMD EPYC, Intel Xeon).", "r²SCAN+rVV10 single point in VASP, after a rough start in RPBE, 11 runs (108 to 114 atoms): 241 to 539 s each on 32 vCPUs (AMD EPYC, Intel Xeon).", "r²SCAN+rVV10 relaxation of a molecule in VASP, with the learned potential PET-MAD choosing the steps (6 atoms): 188 s on 8 vCPUs (AMD EPYC).", "r²SCAN+rVV10 single point of a molecule in VASP, after a rough start in RPBE (6 atoms): 118 s on 8 vCPUs (AMD EPYC).", "r²SCAN+rVV10 search for saddles and their ends in VASP, with the learned potential PET-MAD choosing the steps (114 atoms): 6,041 s on 32 vCPUs (AMD EPYC).", "search for the lowest product with the learned potential PET-MAD and D3(BJ) (114 atoms): 536 s on 16 vCPUs (AMD EPYC).", "rev-vdW-DF2 single point in VASP, after a rough start in RPBE, 5 runs (108 to 114 atoms): 303 to 566 s each on 16 vCPUs (AMD EPYC, Intel Xeon).", "RPBE single point in VASP, after a rough start in RPBE, 5 runs (108 to 114 atoms): 335 to 398 s each on 16 vCPUs (AMD EPYC, Intel Xeon).", "HSE06-D3(BJ) single point in VASP, after a rough start in RPBE, 5 runs (108 to 114 atoms): 1,043 to 3,559 s each on 32 vCPUs (AMD EPYC, Intel Xeon).", "rev-vdW-DF2 single point of a molecule in VASP, after a rough start in RPBE (6 atoms): 43 s on 8 vCPUs (AMD EPYC).", "RPBE single point of a molecule in VASP, after a rough start in RPBE (6 atoms): 24 s on 8 vCPUs (AMD EPYC).", "HSE06-D3(BJ) single point of a molecule in VASP, after a rough start in RPBE (6 atoms): 35 s on 8 vCPUs (AMD EPYC).", "r²SCAN+rVV10 force constants by finite differences in VASP, 4 runs (108 to 114 atoms): 6,157 to 13,258 s each on 32 vCPUs (AMD EPYC).", "r²SCAN+rVV10 force constants by finite differences in VASP (6 atoms): 969 s on 8 vCPUs (AMD EPYC)."]}